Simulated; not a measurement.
{"formula": "(N2H5)(N5)", "space_group": "P2_1/c", "property": "Bader charges", "method": {"name": "r²SCAN+rVV10, with Bader's analysis of the density", "program": "our DFT code", "known_error": "In our tests on over 100 crystals, our DFT code's and VASP's mean charges of an element differed by 0.01 e in the median, and by about 0.3 e at most, in perchlorates, where our DFT code's match a calculation with all the electrons."}, "notes": ["Sites are numbered by element in the order of the structure's list, and are given only where an element's atoms differ by 0.05 e or more.", "A Bader charge is not an oxidation state: in a salt it's usually smaller, and in an alloy it also counts how the atoms share the space.", "Our own script averages the atoms' charges, and gives any maximum of the density on a bond between two like atoms of a non-metal or metalloid to those atoms.", "The remaining notes are on the crystal's structure and ground state.", "In a crystal of molecules, the gap in r²SCAN+rVV10 was typically 35 to 45% narrower than by G₀W₀ in our tests."], "structure": {"cell": {"a": 6.45, "b": 11.869, "c": 5.315, "beta": 97.6}, "sites": [["N", "4e", 0.0295, 0.1598, 0.059], ["N", "4e", 0.0512, 0.1086, 0.8441], ["N", "4e", 0.1996, 0.1407, 0.2193], ["N", "4e", 0.2343, 0.0583, 0.8709], ["N", "4e", 0.2759, 0.6471, 0.0744], ["N", "4e", 0.3264, 0.0777, 0.1032], ["N", "4e", 0.409, 0.6571, 0.878], ["H", "4e", 0.1242, 0.6506, -0.0152], ["H", "4e", 0.3075, 0.7166, 0.1943], ["H", "4e", 0.2961, 0.5732, 0.1796], ["H", "4e", 0.3946, 0.5839, 0.7757], ["H", "4e", 0.4404, 0.1604, 0.5333]], "relaxed_in": "r²SCAN+rVV10", "starting_structure": "a measured one from the Crystallography Open Database"}, "values": {"mean_charges_e": {"N": -0.34, "H": 0.48}, "charges_of_unlike_sites_e": {"N1": -0.15, "N2": -0.16, "N3": -0.16, "N4": -0.18, "N5": -0.82, "N6": -0.18, "N7": -0.76, "H1": 0.51, "H2": 0.51, "H3": 0.5, "H4": 0.44, "H5": 0.45}, "mean_basin_volumes_Å3": {"N": 12.5, "H": 2.7}}, "ground_state": {"method": "r²SCAN+rVV10", "program": "our DFT code", "energy_above_hull_meV_per_atom": 283, "magnetic_order": "none"}, "run_times": {"this_property": ["Our DFT code, r²SCAN+rVV10 single point with Bader charges (48 atoms, 120 k-points): 17 s on 16 vCPUs (AMD EPYC)."]}}